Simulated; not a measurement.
{"step": "SiH3N(CH3)2* → N(CH3)2* + SiH3*", "covered_by": "(Cp)*, 6 in the cell, or 4.0 a nm²", "abbreviations": {"Cp": "cyclopentadienyl, C5H5"}, "face": "CoSi₂(111)", "about": "Part of a network of reactions for the thermal atomic layer deposition of CoSi2 on itself. The slab was cut from the crystal at rev-vdW-DF2's lattice (a = 5.349 Å), and is 10.7 Å thick, with its lowest 50% of atoms held and Si outermost. In rev-vdW-DF2 it had the lowest surface energy of 18 endings of 9 low-index faces that aren't polar, each in its smallest cell, at chemical potentials midway between those of the film's equilibria with its two neighbouring solids. In rev-vdW-DF2's tests of this slab with Cl, CO and an adatom, a finer k-mesh than the energies' moved an energy of adsorption by up to 0.02 eV (1.6%), a wider cell (where the site was the same) by 0.01 eV (1.2%), and more held layers by 0.09 eV (7.5%), where the percentages are of those energies' mean size.", "method": "Plane-wave PAW DFT in our DFT code. rev-vdW-DF2 made the structures and vibrations, from starts that learned potentials proposed, and r²SCAN+rVV10, optB88-vdW and RPBE are single points on those structures. optB88-vdW is close kin to rev-vdW-DF2, so their agreement shows little. RPBE has no dispersion, so it binds large fragments too weakly, to the slab and to each other. A star marks what is adsorbed. Energies are electronic, with no zero-point energy unless they say so. PET-MAD ran with D3 dispersion. The slab is Co48Si96, with its lowest 72 atoms held, in a cell of 1.49 nm² by 30 Å, with a dipole correction. Its k-mesh is 2×2 shifted for structures and 3×3 shifted for energies, which are extrapolated from a Gaussian smearing of 0.2 eV. Each energy had a search for lower electronic states. rev-vdW-DF2's also tested for a magnet, and the other methods have spin only where it found one. In a bond or a structure the slab's atoms are marked (s) and the layer's (l), and z is from the slab's highest atom under the layer alone. Atoms count as bonded within 1.22 times the sum of their covalent radii plus 0.1 Å, and hollows of different stacking aren't told apart. Wavenumbers are with the slab held still, so by the reduced mass the stretch of a bond to one of its atoms is too low, by up to about half where that atom is much the lighter. The layer is held still too, so the stretch of a heavy atom's bond to one of its light atoms can be several times too low. The layer's copies are spectators, and whatever the equation names is added to them. Every structure has that same count, which stay whole on the slab but are arranged anew, and its energy is taken against the layer alone, as its own search arranged it, which needn't be the lowest way. What is added can squeeze the spectators into the rest of a small cell, which can cost more than on a wide face at this coverage. Only a metal atom that is added, bare or in a complex, may bond to spectators, and not if one of its ligands is their like. Any other bond to one counts as another species, and so as another step. Whether such a layer would form, or last at a process's temperature, isn't tested here. Each reactant and product is at its lowest found, in a cell of its own with the whole layer. But SiH3N(CH3)2* was sought by landing the free molecule, so a lower form may lie behind a barrier. A path may pass through such a form, and the values still count from the given one.", "the_layer_alone_in_rev-vdW-DF2": {"copies_by_their_bonds": {"C to 1 Si": 3, "C to 1 Co; C to 1 Si (×2)": 1, "C to 1 Co; C to 1 Co and 1 Si; C to 1 Si": 1, "C to 1 Co and 1 Si (×4); C to 1 Si": 1}}, "search": "The learned potential PET-MAD began 18 scans and 40 guesses with the bonds half made, tried tops in 48 further arrangements of the spectators, and refined the lowest. DFT tried 3 of its lowest paths, and a lower one may exist. Moves between sites, of the spectators too, are taken to be faster than the step.", "known_errors": ["Against 15 barriers of small molecules on Ru, Rh, Ir and NiAl, derived from measurements (three are those of functionals that match molecular beams, one of them RPBE), the mean absolute error was 0.41 eV (46% of the mean size) in rev-vdW-DF2, 0.50 (55%) in r²SCAN+rVV10, 0.35 (39%) in optB88-vdW and 0.16 (18%) in RPBE. On average rev-vdW-DF2 put the 7 from the gas 0.56 eV (77%) too low, the 5 splittings on the surface 0.29 eV (31%) too low and the 3 recombinations 0.28 eV (22%) too high. In rev-vdW-DF2, 29 differences between them of over 0.2 eV (0.87 on average) were 58% off, and 86% had the right sign. So rev-vdW-DF2 missed our pass mark (0.2 eV and 25%, with differences under 50% off and 85% right in sign). RPBE met it. Trends between faces are barely tested. No measured case had a halogen, a precursor or a large ligand, or was on Mo or a silicide.", "That check is of clean faces. Among spectators only two values were checked, water's binding among O on Ru and CO's barrier to burning among O on Rh (with 0.44 of a layer, against the measured 0.5), and the mean absolute error was 0.18 eV (20% of the mean size) in rev-vdW-DF2, 0.33 (37%) in r²SCAN+rVV10, 0.18 (21%) in optB88-vdW and 0.27 (30%) in RPBE. These are too few for a pass.", "A lower arrangement may exist. A fragment that is no step's reactant has seldom had such a start.", "Of 161 random states and tops on covered faces, a search twice as long from another seed found one lower by over 0.1 eV for 29 (18%), by 1.12 eV at most, and only a higher one for 25. It found one for 1 of the 2 that had none.", "In 14 random cases with no spin in the narrower cells, VASP's r²SCAN+rVV10 gave the saddles' heights over their two ends within 0.008 eV of this program's on average (1.0% of their mean size), and 0.04 eV at worst."], "outcome": "The top is a saddle that was converged on DFT's forces, with a negative curvature along its mode. DFT relaxations from its two sides gave the structures before and after it. Those could stop at 0.05 eV/Å, so either may be a shelf and no true minimum.", "top_above_the_reactants_eV": {"covered": {"rev-vdW-DF2": 2.5, "r²SCAN+rVV10": 2.31, "optB88-vdW": 2.56, "RPBE": 2.79, "range": "0.48 eV, 19% of their mean size (0.25 eV without RPBE)"}}, "top_above_the_free_molecule_eV": {"covered": {"rev-vdW-DF2": 1.98, "r²SCAN+rVV10": 1.76, "optB88-vdW": 1.87, "RPBE": 3.07, "range": "1.31 eV, 60% of their mean size (0.22 eV without RPBE)", "signs": "agree"}}, "rates": {"about": "By transition-state theory, at kT/h over the highest in free energy of the top and the two sides, with no tunnelling, diffusion or count of equivalent paths. Where two fragments meet, a constant is per site, and is to be multiplied by both coverages. The adsorbate's atoms vibrate harmonically on a rigid slab, with imaginary modes and those under 50 cm⁻¹ raised to that, which understates the entropy of what is loosely bound. They leave out the layer's own vibrations and the entropy of its arrangements. The products apart have no energy here, so no rise to them is counted.", "°C": [200, 300, 400], "forward": {"rev-vdW-DF2_zero_point_change_to_the_top_eV": -0.09, "rev-vdW-DF2_prefactor_over_the_top_at_300_°C_per_s": "2.2e+12", "log10_rate_constant_per_s": {"rev-vdW-DF2": [-13.4, -8.8, -5.6], "r²SCAN+rVV10": [-11.4, -7.2, -4.2], "optB88-vdW": [-14.0, -9.3, -6.1], "RPBE": [-16.5, -11.4, -7.8], "range": [5.1, 4.2, 3.6], "range_without_RPBE": [2.6, 2.1, 1.9]}}, "from_the_gas": {"about": "Of an ideal gas that is trapped at every collision, and then either leaves or takes this step, on 15 sites a nm². It assumes a free way to where the path begins, which may be a ready hole in the layer, so the real chance may be orders of magnitude lower.", "collisions_per_site_and_s_at_10_Pa": [9300.0, 8500.0, 7800.0], "log10_chance_per_collision_if_the_way_in_is_free": {"rev-vdW-DF2": [-25.0, -21.2, -18.5], "r²SCAN+rVV10": [-22.6, -19.3, -16.9], "optB88-vdW": [-23.8, -20.2, -17.7], "RPBE": [-36.6, -30.8, -26.7], "range": [14.0, 11.5, 9.8], "range_without_RPBE": [2.4, 1.9, 1.6]}}}, "in_rev-vdW-DF2": {"apart": {"SiH3N(CH3)2*": "it lies clear of the slab", "SiH3*": "Si to 1 Co and 1 Si"}, "along_the_path": {"before": {"eV_against_the_top_on_the_structures_mesh": -2.08, "parting_N5–Si10_Å": 1.72, "bonded": "it lies clear of the slab"}, "top": {"eV_against_the_top_on_the_structures_mesh": 0.0, "parting_N5–Si10_Å": 2.54, "bonded": "Si to 1 Co and 2 Si"}, "after": {"eV_against_the_top_on_the_structures_mesh": -0.07, "parting_N5–Si10_Å": 3.23, "bonded": "Si to 1 Co and 2 Si"}}, "at_the_top": {"bonds_to_the_slab_Å": {"Si10–Co(s)": [2.54], "Si10–Si(s)": [2.75, 2.92]}, "own_bonds_Å": {"C1–N5": 1.43, "N5–C6": 1.43, "Si10–H11": 1.49, "Si10–H12": 1.5, "Si10–H13": 1.48}, "bader_charge_e": 0.04, "bader_charges_e": {"C1": 0.34, "N5": -0.84, "C6": 0.34, "Si10": 2.07}, "work_function_eV": {"the_layer_alone": 4.06, "with_it": 3.98}, "moment_of_the_cell_μB": 0.81, "wavenumbers_cm-1": "151i 51 66 83 93 110 126 191 209 212 233 363 425 645 717 800 837 918 950 958 989 1016 1166 1190 1343 1353 1400 1410 1419 1431 2067 2179 2214 2810 2811 2844 2845 2954 2992", "to_the_nearest_spectators_Å": ["H13–H(l) 1.80", "H12–H(l) 2.15", "H4–H(l) 2.45"], "structure_Å": "C1 0.00 0.00 4.31; H2 0.28 -0.92 4.87; H3 -0.78 0.51 4.92; H4 -0.46 -0.31 3.35; N5 1.13 0.84 4.08; C6 1.83 1.20 5.27; H7 1.22 1.86 5.92; H8 2.07 0.31 5.90; H9 2.76 1.73 5.03; Si10 1.54 1.83 1.77; H11 2.86 1.87 2.43; H12 0.85 0.51 1.63; H13 0.71 2.83 2.48; Co(s) 1.75 2.59 -0.64; Si(s) -0.40 2.61 -0.27; Si(s) 2.88 0.68 -0.34; H(l) -0.71 3.81 1.99; H(l) 1.80 -1.27 2.38; H(l) -2.21 -0.98 1.79"}}, "notes": ["SiH3N(CH3)2* is bound differently on the clean face (N to 1 Si), so the two faces' values are of unlike states.", "Some of the clean face's values are from a cell of another width.", "The clean face's top is no saddle.", "In RPBE the reactant lies above the free molecule at this structure, so barriers and rates from that state mean little there."], "doubts": ["Some of these results are doubtful; see the notes after them."], "notes_on_the_results": {"doubts": ["In rev-vdW-DF2 1 of 4 starts of SiH3N(CH3)2* didn't stay as they were. The lowest of those became SiH2N(CH3)2* + H*, 0.85 eV above the given state, which may be short-lived.", "The clean face's top moves an atom of the slab by 0.89 Å, so it doesn't simply lie on the face as that was cut.", "Past the top one product has yet to bond to the surface. DFT didn't follow the rest of the way, so the barrier may be too low."]}, "run_times": ["a search for a fragment's layers with the learned potential PET-MAD (244 atoms): 6,794 s on 16 vCPUs (AMD EPYC).", "anneals by molecular dynamics, and relaxations with a learned potential, and not DFT (204 atoms): 115 s on one shared H100.", "relaxations with a learned potential, and not DFT (204 atoms): 3 s on one shared H100.", "rev-vdW-DF2 relaxation of a slab in our DFT code, 4 runs (204 atoms): 220 to 486 s each on 16 vCPUs (AMD EPYC).", "rev-vdW-DF2 single point on a slab in our DFT code, with a search for lower electronic states, 3 runs (204 to 217 atoms): 369 to 703 s each on 32 vCPUs (AMD EPYC, Intel Xeon).", "a search for a fragment's poses with the learned potential PET-MAD (157 atoms): 1,300 s on 16 vCPUs (Intel Xeon).", "a search for a step's saddles with the learned potential PET-MAD, 2 runs (157 to 217 atoms): 6,371 to 7,013 s each on 16 vCPUs (AMD EPYC, Intel Xeon).", "a search for a fragment's poses among spectators with the learned potential PET-MAD (217 atoms): 3,270 s on 16 vCPUs (AMD EPYC).", "rev-vdW-DF2 search for a saddle and its ends in our DFT code, with the learned potential PET-MAD choosing the steps, 2 runs (217 atoms): 5,066 to 5,904 s each on 16 vCPUs (Intel Xeon).", "r²SCAN+rVV10 single point on a slab in our DFT code, with a search for lower electronic states, 3 runs (204 to 217 atoms): 197 to 534 s each on 32 vCPUs (AMD EPYC, Intel Xeon).", "optB88-vdW single point on a slab in our DFT code, with a search for lower electronic states, 3 runs (204 to 217 atoms): 70 to 527 s each on 32 vCPUs (AMD EPYC).", "RPBE single point on a slab in our DFT code, with a search for lower electronic states, 3 runs (204 to 217 atoms): 59 to 665 s each on 32 vCPUs (AMD EPYC, Intel Xeon).", "rev-vdW-DF2 single point on a slab in our DFT code, with a search for lower electronic states (204 atoms): 80 s on 16 vCPUs (AMD EPYC).", "rev-vdW-DF2 force constants of an adsorbate by finite differences in our DFT code, 6 runs (217 atoms): 685 to 2,662 s each on 16 vCPUs (AMD EPYC, Intel Xeon)."]}